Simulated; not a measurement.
{"formula": "CsGa(SeO4)2", "space_group": "P-3", "property": "band gap", "method": {"name": "HSE06, without phonons or spin–orbit coupling, but for the values that name the coupling", "program": "dft", "known_error": "In our tests on crystals other than halides to which it gave 4 to 6 eV, HSE06 missed 14 measured band gaps by 0.4 eV on average, nearly always too narrow, and 28 edges of absorption by as much, either way."}, "structure": {"cell": {"a": 4.98, "c": 9.105}, "sites": [["Cs", "1a", 0, 0, 0], ["Ga", "1b", 0, 0, 0.5], ["Se", "2d", "1/3", "2/3", 0.3141], ["O", "2d", "1/3", "2/3", 0.1364], ["O", "6g", 0.0377, 0.3344, 0.3716]], "relaxed_in": "r²SCAN", "starting_structure": "a calculated one, made by putting other elements into a structure from the Materials Project or the Crystallography Open Database and relaxing it with the learned potential PET-OMat"}, "values": {"band_gap_eV": 5.32, "gap_type": "indirect", "valence_top_at": "A", "conduction_bottom_at": "Γ", "least_direct_gap_eV": 5.45, "least_direct_gap_at": "Γ", "band_gap_with_spin_orbit_eV": 5.3}, "ground_state": {"method": "r²SCAN", "program": "dft", "energy_above_hull_meV_per_atom": 0, "band_gap_eV": 4.04, "magnetic_order": "none"}, "notes_on_the_results": {"notes": ["The gap with spin–orbit coupling is HSE06's, less the 0.02 eV that the coupling takes from the gap in r²SCAN on this structure."]}, "run_times": {"this_property": ["HSE06 single point (12 atoms, 32 k-points): 8 s on 16 vCPUs (AMD EPYC).", "r²SCAN+SOC single point with band energies (12 atoms, 75 k-points, with a search for the band edges over many further k-points): 5 s on 16 vCPUs (AMD EPYC).", "Together these used 3.5 vCPU-minutes.", "Of these, the runs added for a study of the band edges with spin–orbit coupling (methods run: r²SCAN+SOC) used 80 vCPU-seconds.", "A calculation may also rest on runs that weren't added for it."]}}